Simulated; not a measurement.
{"formula": "Li3NpO4", "space_group": "I4/mmm", "property": "relaxed structure and formation energy", "method": {"name": "r²SCAN", "program": "dft", "known_error": "On compounds of Pa to Cm in our tests, with or without rVV10, it missed over 50 measured formation enthalpies by 0.07 to 0.08 eV per atom and 147 volumes by 2.2% on average."}, "notes": ["A learned potential took the relaxation's first steps, and DFT finished it. No distortion of lower symmetry was looked for, except any that an order of spins or orbitals brings, so the crystal may be unstable against one.", "The values with spin–orbit coupling rest on a further run, with no atom moved and the spins started along c. All the others leave it out. With Pa to Cm we haven't tested the coupling's effect on the formation energy against measurement, and it can differ much between functionals and between programs.", "The hull is built from a list of measured and predicted phases of these elements, in the same method. Most of those were relaxed by a learned potential and then loosely by DFT, which in a few left the potential's cell as it was.", "In our tests the cohesive energies of Th to Cm missed by up to 1 eV per atom.", "A label such as Li1 counts that element's sites, in the structure's order.", "The formation energy is relative to bcc Li, α-Np and O₂ molecules.", "A partly filled 5f shell has several states in r²SCAN, and a calculation can end in one that is up to 0.1 eV per atom above the lowest, with another gap and another ranking of the magnetic orders.", "The moments on neptunium are the spins alone, without the orbital moment, which opposes the spin and is usually as large or larger. The real moments on neptunium, and their order, may be quite different, or they may vanish.", "Neptunium has no stable isotope, so this crystal is radioactive.", "Its gap is called direct or indirect in the zone of the magnetic cell, which is twice as large as the crystal's primitive cell and folds its bands. r²SCAN puts the filled 5f levels of neptunium too high and the empty ones too low, so the real gap may be much wider than r²SCAN's, as it was by 1.5 to 2 eV in our tests of three dioxides.", "With spin–orbit coupling a gap in r²SCAN is usually too narrow, so it needn't be nearer the real one than the gap without.", "r²SCAN can choose the wrong magnetic order, or give one to a crystal that really has none."], "caution": "Some of these results are doubtful; see the notes after them.", "values": {"formation_energy_eV_per_atom": -2.71, "energy_above_hull_meV_per_atom": 9, "cohesive_energy_eV_per_atom": 5.27, "band_gap_eV": 0.97, "gap_is_direct": false, "least_direct_gap_eV": 1.19, "density_g_per_cm3": 6.43, "volume_Å3_per_atom": 10.38, "magnetic_order": "antiferromagnetic", "kind_of_order_is_decided_in_this_method": true, "net_moment_μB_per_formula_unit": 0.0, "formation_energy_with_spin_orbit_eV_per_atom": -2.728, "band_gap_with_spin_orbit_eV": 0.82, "dimensions_of_bonding": 3, "is_polar": false, "nearest_neighbours_Å": {"Np–O": 1.97, "Li–O": 2.07}, "neighbours": {"Li1": "6 O (2 at 2.17 and 4 at 2.24 Å) [LiO₆ octahedron]", "Li2": "6 O (2 at 2.07 and 4 at 2.24 Å) [LiO₆ octahedron]", "Np": "6 O (2 at 1.97 and 4 at 2.24 Å, the nearest two 180° apart) [NpO₆ octahedron, uneven bonds]", "O1": "4 Li (2 at 2.07 and 2 at 2.24 Å) and 2 Np at 2.24 Å", "O2": "1 Np at 1.97 Å and 5 Li (1 at 2.17 and 4 at 2.24 Å)"}, "shortest_distances_of_other_pairs_Å": {"Li–Li": 3.05, "Li–Np": 3.05}, "lowest_mixture_of_other_formulas": [{"formula": "Li6NpO6", "space_group": "R-3m", "share_of_atoms": 0.812, "formation_energy_eV_per_atom": -2.495, "structure_is_by_analogy": true}, {"formula": "NpO2", "space_group": "Fm-3m", "share_of_atoms": 0.188, "formation_energy_eV_per_atom": -3.689, "structure_is_from": "the Materials Project"}], "energy_above_that_mixture_meV_per_atom": 9}, "structure": {"cell": {"a": 4.48, "c": 8.278}, "sites": [["Li", "2a", 0, 0, 0], ["Li", "4d", 0, 0.5, 0.25], ["Np", "2b", 0, 0, 0.5], ["O", "4c", 0, 0.5, 0], ["O", "4e", 0, 0, 0.2619]], "relaxed_in": "r²SCAN", "before_relaxation": {"source": "a guess, made by putting other elements into another crystal's structure, and relaxing or resizing it with learned potentials", "space_group": "I4/mmm", "cell": {"a": 4.468, "c": 8.422}, "sites": [["Li", "2a", 0, 0, 0], ["Li", "4d", 0, 0.5, 0.25], ["Np", "2b", 0, 0, 0.5], ["O", "4c", 0, 0.5, 0], ["O", "4e", 0, 0, 0.2651]]}}, "notes_on_the_results": {"notes": ["Through its 6 O, Li1 shares edges with 8 Li and 4 Np, and corners with 4 Li (Li–O–Li 180°) and 2 Np. Through its 6 O, Li2 shares edges with 8 Li and 4 Np, and corners with 6 Li (Li–O–Li 175 to 180°). Through its 6 O, Np shares edges with 12 Li, and corners with 2 Li and 4 Np (Np–O–Np 180°).", "Another structure of this formula, one built by analogy with a form of Na₃NpO₄, in space group Fmmm, lies 20 meV per atom above the crystal.", "The relaxed crystal is itself among the listed phases, one built by analogy with a form of Li₃UO₄.", "In its magnetic order, a distortion strains the crystal by up to 0.7% and shifts atoms by up to 0.04 Å, which is averaged out in the structure that is given."]}, "run_times": {"relaxation_and_ground_state": ["The learned potential PET-OMat, first guess at the structure, which DFT may not use (8 atoms): 9 s on 4 vCPUs (Intel Xeon).", "r²SCAN single point, 9 runs: from 10 s (8 atoms, 400 k-points, light settings) to 49 s (8 atoms, 1,024 k-points, spin-polarised) on 4 vCPUs (Intel Xeon), summing to 3.4 min.", "r²SCAN single point, 8 runs (16 atoms, spin-polarised): from 9 s (196 k-points, light settings) to 33 s (240 k-points) on 16 vCPUs, summing to 2.9 min.", "r²SCAN relaxation, 2 runs (spin-polarised): 34 s (8 atoms, 432 k-points, 6 steps) and 72 s (16 atoms, 120 k-points, 8 steps) on 16 vCPUs (Intel Xeon).", "r²SCAN single point with band energies, 3 runs (16 atoms, spin-polarised): from 20 s (81 k-points, bands at 13 k-points) to 47 s (240 k-points, bands at 224 k-points) on 16 vCPUs (Intel Xeon), summing to 97 s.", "r²SCAN+SOC single point with band energies, 2 runs (16 atoms, 81 k-points): 87 s (bands at 13 k-points) and 4.5 min (with a search for the band edges over many further k-points) on 16 vCPUs (Intel Xeon).", "Together these used 3.5 vCPU-hours."]}}